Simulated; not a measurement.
{"formula": "LaCu2PuO2S2", "space_group": "P4mm", "property": "Bader charges", "method": {"name": "r²SCAN, with Bader's analysis of the density", "program": "our DFT code", "known_error": "In our tests on over 100 crystals, our DFT code's and VASP's mean charges of an element differed by 0.01 e in the median, and by about 0.3 e at most, in perchlorates, where our DFT code's match a calculation with all the electrons."}, "notes": ["Sites are numbered by element in the order of the structure's list, and are given only where an element's atoms differ by 0.05 e or more.", "A Bader charge is not an oxidation state: in a salt it's usually smaller, and in an alloy it also counts how the atoms share the space.", "Our own script averages the atoms' charges, and gives any maximum of the density on a bond between two like atoms of a non-metal or metalloid to those atoms.", "The values leave out spin–orbit coupling.", "The remaining notes are on the crystal's structure and ground state.", "A partly filled 5f shell has several states in r²SCAN, and a calculation can end in one that is up to 0.1 eV per atom above the lowest, with another gap and another ranking of the magnetic orders.", "r²SCAN puts the filled 5f levels of plutonium too high and the empty ones too low, so the real gap may be much wider than r²SCAN's.", "r²SCAN can choose the wrong magnetic order, or give one to a crystal that really has none."], "caution": "The crystal's structure or ground state is in some doubt; see the notes after the results.", "structure": {"cell": {"a": 3.929, "c": 8.49}, "sites": [["La", "1a", 0, 0, 0], ["Cu", "2c", 0.5, 0, 0.3569], ["Pu", "1b", 0.5, 0.5, 0.7017], ["O", "2c", 0.5, 0, 0.8454], ["S", "1a", 0, 0, 0.5148], ["S", "1b", 0.5, 0.5, 0.1902]], "relaxed_in": "r²SCAN", "starting_structure": "a calculated one from the Open Quantum Materials Database"}, "values": {"mean_charges_e": {"La": 2.03, "Cu": 0.43, "Pu": 2.01, "O": -1.32, "S": -1.13}, "charges_of_unlike_sites_e": {"S1": -1.11, "S2": -1.16}, "mean_basin_volumes_Å3": {"La": 18.8, "Cu": 12.5, "Pu": 18.6, "O": 12.2, "S": 22.2}}, "ground_state": {"method": "r²SCAN", "program": "our DFT code", "energy_above_hull_meV_per_atom": 47, "magnetic_order": "ferromagnetic", "kind_of_order_is_decided_in_this_method": false}, "notes_on_the_results": {"notes": ["The remaining notes are on the crystal's structure and ground state.", "The ground state's moments on plutonium are the spins alone, without the orbital moments that spin–orbit coupling brings. The real moments on plutonium, and their order, may be quite different, or they may vanish.", "The magnetic order is undecided, since the lowest states are too close to rank with confidence.", "The gap depends on the order: in r²SCAN and on the same k-points, another state, with opposed spins and no net moment, has a gap that is 0.10 eV wider.", "A distortion to a lower symmetry shifts atoms by up to 0.02 Å, which is averaged out in the structure that is given."]}, "run_times": {"this_property": ["Our DFT code, r²SCAN single point with Bader charges (32 atoms, 80 k-points, spin-polarised): 4.1 min on 16 vCPUs (Intel Xeon)."]}}